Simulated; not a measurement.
{"formula": "La3Cu4", "space_group": "Cmcm", "property": "plasma frequency and Fermi velocity", "method": {"name": "r²SCAN", "program": "The DFT code and BoltzTraP2 26.3.1", "known_error": "In our tests on 28 metals, its plasma frequencies missed the measured ones by 13% in the median and were mostly too high, most of all in the magnets Fe and FeSn, at 1.7 and 2.6 times the measured."}, "notes": ["BoltzTraP2 interpolated the bands from 2112 irreducible k-points. The sums over the Fermi surface are at 300 K, without spin–orbit coupling. The plasma frequency is Drude's, unscreened. All electrons are taken to have one mean free path λ, which isn't calculated. Correlations that make electrons heavier are left out."], "structure": {"cell": {"a": 4.471, "b": 10.416, "c": 13.198}, "sites": [["La", "4c", 0, 0.0185, 0.25], ["La", "8f", 0, 0.2659, 0.5996], ["Cu", "4a", 0, 0, 0], ["Cu", "4c", 0, 0.3207, 0.25], ["Cu", "8f", 0, 0.4448, 0.0838]], "relaxed_in": "r²SCAN", "starting_structure": "a calculated one from the Alexandria database"}, "values": {"plasma_frequency_eV": 2.85, "rms_fermi_velocity_1e5_m_per_s": 2.91, "resistivity_times_mean_free_path_1e-16_ohm_m2": 18.7, "lowest_plasma_frequency_eV": 2.79, "highest_plasma_frequency_eV": 2.94, "resistivity_times_mean_free_path_along_best_axis_1e-16_ohm_m2": 17.9, "resistivity_times_mean_free_path_along_worst_axis_1e-16_ohm_m2": 19.2}, "ground_state": {"method": "r²SCAN", "program": "dft", "energy_above_hull_meV_per_atom": 38, "magnetic_order": "none"}, "notes_on_the_results": {"notes": ["The plasma frequency is 2.94 eV along c, 2.82 along b and 2.79 along a, with a root mean square of 2.85. On their own k-mesh, these sums have 0.81 states per eV and atom at the Fermi level.", "The resistivity times λ is 17.9 × 10⁻¹⁶ Ω m² along c, 19.2 along a and 19.2 along b, with a harmonic mean of 18.7."]}, "run_times": {"this_property": ["r²SCAN single point with band energies, 5 runs (14 atoms, 180 k-points): from 57 s (bands at 60 k-points) to 5.4 min (bands at 320 k-points) on 4 vCPUs (Intel Xeon), summing to 15 min.", "r²SCAN single point with band energies (14 atoms, 180 k-points, bands at 303 k-points): 4 s on one H100 GPU.", "r²SCAN single point with band energies, 6 runs (14 atoms, 180 k-points): from 41 s to 99 s (both of those: bands at 704 k-points) on 16 vCPUs, summing to 6.4 min.", "BoltzTraP2, band interpolation and Boltzmann transport, 5 runs (14 atoms, 10 bands): from 2 s (60 irreducible k-points) to 22 s (2,112 irreducible k-points) on 4 vCPUs (Intel Xeon), summing to 35 s.", "Together these used 2.8 vCPU-hours and 4 s of an H100."]}}